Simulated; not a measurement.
{"formula": "NpBi", "space_group": "Fm-3m", "property": "Mössbauer parameters", "of": {"nucleus": "237Np"}, "method": {"name": "r²SCAN+rVV10", "program": "dft", "known_error": "In our tests its isomer shifts missed 6 measured ones by 6 mm/s on average, of a range of 92."}, "notes": ["The parameters are for atoms at rest. They are calculated with harder PAW data than usual. Velocities are for the γ ray of 59.54 keV. The coupling is eQVzz, for the ground level's tabulated quadrupole moment Q of +3886 mb (Stone, IAEA, INDC(NDS)-0833, 2021).", "The isomer shift is against NpAl₂, from the density at the nucleus by a straight line that is fitted to the measured shifts of 6 sites. So few sites, of which only one is in a metal, make the known error itself unsure. The one of Np(VI) was missed by 16 mm/s when it was left out of the fit. We haven't compared this nucleus's calculated couplings with measured ones.", "Spin–orbit coupling is left out, which can move the gradients at and beside Np and Bi. In our tests it moved some heavy elements' by next to nothing, and Bi's in Bi₂Se₃ by over half.", "The gradients are those of the magnetic state, whose order, uneven filling of the orbitals or slight distortion can give a site a gradient or an asymmetry that the structure's symmetry forbids.", "The remaining notes are on the crystal's structure and ground state.", "A partly filled 5f shell has several states in r²SCAN, and a calculation can end in one that is up to 0.1 eV per atom above the lowest, with another gap and another ranking of the magnetic orders. In our tests, r²SCAN's volumes for metals with moments on uranium, plutonium or americium ran from 6% too small to 15% too large.", "The ground state's moments on neptunium are the spins alone, without the orbital moments that spin–orbit coupling brings. The real moments on neptunium, and their order, may be quite different, and in many such metals they vanish.", "DFT can miss strong correlation in the 5f bands of neptunium, so the real states at the Fermi level may be quite different.", "r²SCAN+rVV10 can give a metal moments that are too large, or that the real one lacks, and can choose the wrong order."], "caution": "The crystal's structure or ground state is in some doubt; see the notes after the results.", "structure": {"cell": {"a": 6.447}, "sites": [["Np", "4a", 0, 0, 0], ["Bi", "4b", 0.5, 0.5, 0.5]], "relaxed_in": "r²SCAN+rVV10", "starting_structure": "a calculated one from the Materials Project"}, "values": {"sites": {"Np": {"isomer_shift_mm_per_s": 23, "quadrupole_coupling_mm_per_s": null}}}, "ground_state": {"method": "r²SCAN+rVV10", "program": "dft", "energy_above_hull_meV_per_atom": 0, "magnetic_order": "ferromagnetic", "kind_of_order_is_decided_in_this_method": false}, "notes_on_the_results": {"notes": ["At Np the calculation gives a quadrupole coupling eQVzz of −1.15 mm/s, from Vzz = −0.59 along ⟨100⟩ (towards a neighbouring Bi) and η = 0, with Vzz in 10²¹ V/m².", "No quadrupole coupling is given as a value, since the f shell may be partly filled, and this calculation can't be relied on for which of its orbitals are filled.", "No hyperfine field is given, since at Np it usually comes mostly from the 5f electrons' orbital moment, which needs spin–orbit coupling.", "The structure's symmetry would allow no gradient at Np, but the calculated crystal lies slightly off that symmetry, by too little to be shown.", "The remaining notes are on the crystal's structure and ground state.", "The magnetic order is undecided, since an order that lay near or below parallel spins in rougher runs has no final run on this structure.", "A distortion to a lower symmetry strains the crystal by up to 0.2%, which is averaged out in the structure that is given."]}, "run_times": {"this_property": ["r²SCAN+rVV10 single point with electric field gradients, 2 runs (8 atoms, spin-polarised, 800 eV cutoff): 3.1 min (800 k-points) and 7.4 min (1,600 k-points) on 16 vCPUs (AMD EPYC)."]}}